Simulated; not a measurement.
{"formula": "LiCuZrSeS2", "space_group": "Cmcm", "property": "band gap", "method": {"name": "HSE06, without phonons or spin–orbit coupling, but for the values that name the coupling", "program": "dft", "known_error": "In our tests on nine compounds of Cu with an early transition metal, HSE06 was usually too wide, by 0.3 eV on average, and in two such oxides of Ag it was within 0.25."}, "notes": ["Coordinates of k are in the reciprocal axes of the conventional cell."], "values": {"band_gap_eV": 0.92, "gap_type": "direct", "valence_top_at": "zone-boundary point k = (0, 1, 0)", "conduction_bottom_at": "zone-boundary point k = (0, 1, 0)", "least_direct_gap_eV": 0.92, "band_gap_with_spin_orbit_eV": 0.92}, "structure": {"cell": {"a": 3.68, "b": 12.562, "c": 9.985}, "sites": [["Li", "4c", 0, 0.2232, 0.25], ["Cu", "4c", 0, 0.525, 0.25], ["Zr", "4a", 0, 0, 0], ["Se", "4c", 0, 0.8998, 0.25], ["S", "8f", 0, 0.3678, 0.5691]], "relaxed_in": "r²SCAN", "starting_structure": "a calculated one from the Open Quantum Materials Database"}, "ground_state": {"method": "r²SCAN", "program": "dft", "energy_above_hull_meV_per_atom": 30, "band_gap_eV": 0.45, "magnetic_order": "none"}, "notes_on_the_results": {"notes": ["Spin–orbit coupling doesn't change the gap in r²SCAN on this structure, and so is taken not to change HSE06's."]}, "run_times": {"this_property": ["HSE06 single point with band energies (12 atoms, 96 k-points, bands at 1 k-point): 27 s on 16 vCPUs (Intel Xeon).", "HSE06 single point (12 atoms, 96 k-points): 33 s on 16 vCPUs (Intel Xeon).", "r²SCAN+SOC single point with band energies (12 atoms, 80 k-points, with a search for the band edges over many further k-points): 16 s on 16 vCPUs (Intel Xeon).", "Together these used 20 vCPU-minutes.", "Of these, the runs added for a study of the band edges with spin–orbit coupling (methods run: r²SCAN+SOC) used 4.3 vCPU-minutes.", "A calculation may also rest on runs that weren't added for it."]}}